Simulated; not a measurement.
{"formula": "HgCd2Se3", "space_group": "Cc", "property": "point defect", "of": {"defect": "Se on Hg's site"}, "method": {"name": "HSE06 supercell at one k-point, with the atoms held where r²SCAN+rVV10 left them after a search in PBEsol, and corrected for its size", "program": "VASP 6.6.1, with our DFT code for the band gap and the permittivities, and pydefect 0.10.1 for the correction", "known_error": "This sort of defect wasn't checked systematically, but donors' levels deeper than 0.1 eV were 0.3 eV from measured ones on average, and anion vacancies' 0.5 eV."}, "notes": ["The remaining notes are on the crystal's structure and ground state.", "With spin–orbit coupling a gap in r²SCAN+rVV10 is usually too narrow, so it needn't be nearer the real one than the gap without."], "caution": "Some of these results are doubtful; see the notes after them.", "values": {"host_band_gap_eV": 0.94, "stable_charges": [2, 1, 0], "further_charges_may_be_stable": true, "transition_levels": [{"charges": "+2/+1", "above_valence_band_eV": 0.17, "below_conduction_band_eV": 0.77}, {"charges": "+1/0", "above_valence_band_eV": 0.35, "below_conduction_band_eV": 0.59}]}, "structure": {"cell": {"a": 7.488, "b": 12.97, "c": 7.495, "beta": 109.52}, "sites": [["Hg", "4a", 0, 0.0839, 0], ["Cd", "4a", 0.0005, 0.25, 0.5007], ["Cd", "4a", 0.4986, 0.083, 0.5007], ["Se", "4a", 0.3732, 0.4159, 0.1234], ["Se", "4a", 0.3744, 0.2486, 0.627], ["Se", "4a", 0.3773, 0.0836, 0.127]], "relaxed_in": "r²SCAN+rVV10", "starting_structure": "a calculated one from the Alexandria database"}, "ground_state": {"method": "r²SCAN+rVV10", "program": "our DFT code", "energy_above_hull_meV_per_atom": 12, "magnetic_order": "none"}, "notes_on_the_results": {"notes": ["Charges from +4 to 0 were calculated, in a supercell of 48 atoms whose images lie 11.4 Å apart. There, at one mean-value k-point, away from Γ, VASP relaxed 15 defect structures with PBEsol, and then, with r²SCAN+rVV10, the best at each charge that the defect held. A relaxation stops, often at its first step in the second functional, once it is predicted to gain under 4 meV more in the first or 8 meV in the second, and that gain is counted. One that runs out of steps may have up to 50 meV left. The size correction (after Kumagai and Oba) uses a static permittivity of 12.6 to 13.7 by axis, from our DFT code's perturbation theory with r²SCAN. That functional gives this crystal a direct gap of only 0.48 eV, so the permittivity is a rough one, from a coarse k-mesh that avoids the points of high symmetry.", "VASP then ran HSE06 on three of the defect's structures and on the perfect cell, with the atoms held. Those are the states that were stable in r²SCAN or might become so, and the hybrid hasn't tested any other charge. The valence-band top is the perfect cell's highest level, moved by r²SCAN's step from its k-point to the true top, and the gap of 0.9 eV is HSE06's by our DFT code. These values leave out spin–orbit coupling, which narrows the ground state's gap by 0.10 eV.", "As the Fermi level rises through the gap, the defect's charge goes from +2 to +1, then 0. (+2/+1) lies 0.17 eV above the valence-band top and 0.77 eV below the conduction-band bottom. (+1/0) lies 0.35 eV above the valence-band top and 0.59 eV below the conduction-band bottom. No negative state was found to be stable in the gap.", "Counting from the valence-band top, the study from r²SCAN+rVV10's energies, in the same gap, has (+2/+1) at 0.12 eV; (+1/0) at 0.35 eV.", "At a charge of +2, it has 4 Se at 2.51 to 2.67 Å, where Hg had 4 Se at 2.66 Å. At a charge of +1, with one unpaired electron and 82% of the atoms' spin on two Se, it has 4 Se at 2.54 to 3.09 Å, where Hg had 4 Se at 2.66 Å, and lies 0.6 Å off the site. At a charge of 0, it has 3 Se at 2.57 to 2.59 Å, where Hg had 4 Se at 2.66 Å (of which 1 Se is now 3.37 Å away), and lies 0.9 Å off the site.", "No run was made at a negative charge, since the search stops where PBEsol shows no level of the defect's own for more electrons, so such a state isn't ruled out. That near the valence-band top, and at so high a charge, (+2/+1) may not lie in the gap at all, given the error of the correction for the cell's size.", "Places off the site weren't searched at a charge of +4, and so small an ion may lie lower at one. Only the nearest neighbours are listed, so longer bonds may be left out.", "The charge +1 is stable by only 0.09 eV, which is within this method's error, so it may not be stable at all.", "The remaining notes are on the crystal's structure and ground state.", "In r²SCAN+rVV10, a gap as narrow as this crystal's is often half the real one, or less."]}, "run_times": {"this_property": ["Our DFT code, r²SCAN single point, 2 runs (12 atoms): 16 s (3×3×3 k-mesh) and 46 s (5×5×5 k-mesh) on 4 vCPUs (AMD EPYC).", "Our DFT code, r²SCAN single point with band energies (12 atoms, 84 k-points, bands at 136 k-points): 34 s on 16 vCPUs (AMD EPYC).", "Our DFT code, r²SCAN single point with band energies, 2 runs (12 atoms): 28 s (63 k-points, bands at 4 k-points) and 34 s (84 k-points, bands at 5 k-points) on 4 vCPUs (AMD EPYC).", "Our DFT code, HSE06 single point (12 atoms, 60 k-points): 2.1 min on 32 vCPUs (AMD EPYC).", "Our DFT code, r²SCAN DFPT permittivity and Born charges with their ground state (12 atoms, 3×3×3 k-mesh): 4.6 min on 16 vCPUs (AMD EPYC).", "Our DFT code, r²SCAN DFPT Γ-point phonons with their ground state (12 atoms, 3×3×3 k-mesh): 34 min on 16 vCPUs (AMD EPYC).", "pydefect, finite-size charge corrections, 15 runs: 2 to 3 s each on 4 vCPUs, summing to 32 s.", "Its runs, timed or not, include those on the perfect crystal, and the semilocal search for the defect's structures."]}}